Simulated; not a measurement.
{"formula": "NiZn", "space_group": "P4/mmm", "property": "Seebeck coefficient against doping and temperature", "of": {"carriers": "electrons"}, "method": {"name": "Boltzmann equation at a constant relaxation time, on r²SCAN's bands with spin–orbit coupling", "program": "The DFT code and BoltzTraP2 26.3.1", "known_error": "In our tests on six undoped semimetals at 300 K, it had the wrong sign in four, and missed the measured coefficients by 9 to 177 μV/K. In later tests with the DFT code on ScAs and WSi₂, whose bands overlap by over 1 eV, it had the right signs, and missed their small coefficients by up to 7 μV/K. Our only test on a doped crystal whose bands overlap by over 0.1 eV in r²SCAN was Cu₃SbSe₄, which is really a semiconductor, and there it missed measured coefficients by up to 340 μV/K."}, "notes": ["Each mass is that of one parabolic band with as many electrons and the same conductivity or Seebeck coefficient. Those are of the electrons alone, and count the undoped crystal's own among them.", "The values without an axis are for grains of all orientations side by side.", "While one sign of carrier conducts, the coefficient depends on how the relaxation time changes with energy, and not on its length. The second set of values has scattering in proportion to the density of states, which in doped crystals missed measurements by more, nearly always falling short, and sometimes had the wrong sign. Among undoped semimetals it had the measured sign in CoSi, NbP, NbAs, TaAs and ScAs, but on r²SCAN's bands not in Fe₂VAl.", "Doping only moves the Fermi level in the static crystal's bands, which is crude at 10²¹ per cm³. Phonon drag and polarons are left out, and whether the crystal can be so doped or so heated isn't calculated."], "caution": "Some of these results are doubtful; see the notes after them.", "structure": {"cell": {"a": 2.692, "c": 3.192}, "sites": [["Ni", "1a", 0, 0, 0], ["Zn", "1d", 0.5, 0.5, 0.5]], "relaxed_in": "r²SCAN", "starting_structure": "a measured one from the Crystallography Open Database"}, "values": {"net_doping_per_cm3": [1e+18, 1e+19, 1e+20, 1e+21], "seebeck_coefficient_microvolt_per_K": {"300 K": [-3, -3, -3, -3], "600 K": [-7, -7, -7, -7], "900 K": [-10, -10, -10, -11]}, "seebeck_coefficient_with_scattering_by_density_of_states_microvolt_per_K": {"300 K": [-4, -4, -4, -3], "600 K": [-9, -9, -8, -6], "900 K": [-13, -13, -13, -9]}, "seebeck_coefficient_by_axis_microvolt_per_K": {"a": {"300 K": [-3, -3, -3, -3], "600 K": [-6, -6, -6, -7], "900 K": [-10, -10, -10, -11]}, "c": {"300 K": [-4, -4, -4, -3], "600 K": [-7, -7, -7, -7], "900 K": [-11, -11, -11, -10]}}, "conductivity_over_relaxation_time_1e18_per_ohm_m_s": {"300 K": [860, 860, 860, 880], "600 K": [860, 860, 860, 880], "900 K": [860, 860, 860, 880]}, "conductivity_over_relaxation_time_by_axis_1e18_per_ohm_m_s": {"a": {"300 K": [630, 630, 630, 640], "600 K": [630, 630, 630, 640], "900 K": [630, 630, 630, 640]}, "c": {"300 K": [1300, 1300, 1300, 1400], "600 K": [1300, 1300, 1300, 1400], "900 K": [1300, 1300, 1300, 1300]}}, "undoped_seebeck_coefficient_microvolt_per_K": {"300 K": -3, "600 K": -7, "900 K": -10}, "undoped_seebeck_coefficient_with_scattering_by_density_of_states_microvolt_per_K": {"300 K": -4, "600 K": -9, "900 K": -13}, "undoped_seebeck_coefficient_by_axis_microvolt_per_K": {"a": {"300 K": -3, "600 K": -6, "900 K": -10}, "c": {"300 K": -4, "600 K": -7, "900 K": -11}}, "undoped_conductivity_over_relaxation_time_1e18_per_ohm_m_s": {"300 K": 860, "600 K": 860, "900 K": 860}, "undoped_conductivity_over_relaxation_time_by_axis_1e18_per_ohm_m_s": {"a": {"300 K": 630, "600 K": 630, "900 K": 630}, "c": {"300 K": 1300, "600 K": 1300, "900 K": 1300}}, "undoped_carriers_of_each_sign_per_cm3": {"300 K": 1.2e+22, "600 K": 1.2e+22, "900 K": 1.2e+22}, "fermi_level_above_the_conduction_band_bottom_eV": {"300 K": [0.88, 0.88, 0.88, 0.92], "600 K": [0.88, 0.88, 0.88, 0.92], "900 K": [0.88, 0.88, 0.88, 0.92]}, "conductivity_mass_in_electron_masses": {"300 K": [0.77, 0.77, 0.77, 0.78], "600 K": [0.77, 0.77, 0.77, 0.78], "900 K": [0.77, 0.77, 0.78, 0.78]}, "seebeck_mass_in_electron_masses": {"300 K": [1.3, 1.3, 1.3, 1.3], "600 K": [1.3, 1.3, 1.3, 1.3], "900 K": [1.4, 1.4, 1.4, 1.4]}, "highest_power_factor_over_relaxation_time_1e10_W_per_m_K2_s": {"300 K": 0.97, "600 K": 4.0, "900 K": 9.8}, "doping_at_that_power_factor_per_cm3": {"300 K": 1e+17, "600 K": 1e+17, "900 K": 1e+21}, "seebeck_coefficient_at_that_power_factor_microvolt_per_K": {"300 K": -3, "600 K": -7, "900 K": -11}, "overlap_of_these_bands_eV": 6.49}, "ground_state": {"method": "r²SCAN", "program": "dft", "energy_above_hull_meV_per_atom": 0, "magnetic_order": "none"}, "notes_on_the_results": {"notes": ["The undoped crystal's own electrons and holes change the coefficient by 10 μV/K or more up to 10²¹ per cm³ at 300 K, up to 10²¹ at 600 K and up to 10²¹ at 900 K, and the second set's often at heavier doping and lower temperature too. Those values hang on the overlap, and on giving electrons and holes the same relaxation time.", "The bands have an overlap of 6.49 eV, against an overlap of 6.56 eV without spin–orbit coupling. A narrow gap or an overlap can change much with the method, and these results with it.", "Within 0.3 eV of their bottom, the conduction bands have minima at a point near k = (0.17, 0.02, 0.5) (4 valleys) and at a point near k = (0.05, 0, 0.43) (2 valleys, 0.03 eV higher). Here k is in the reciprocal axes of the conventional cell. Valleys with a barrier of under 15 meV between them count as one.", "BoltzTraP2 interpolated the bands from 689 k-points that symmetry leaves distinct, and misses further points in and around the overlap by about 8 meV.", "If the real crystal has a gap, even HSE06 may leave it too narrow or closed, since the structure was relaxed without one, which can move the bonds that set it.", "The undoped values hang on the overlap, and the coefficient above all on the assumption that electrons and holes have the same relaxation time.", "The highest power factor is sought among the dopings of 10¹⁷ to 10²¹ per cm³ that give the coefficient the carriers' own sign, and leave the Fermi level within 0.5 eV of the overlap. At 300, 600 and 900 K it is still rising at one of those limits. At 300, 600 and 900 K its coefficient is under 100 μV/K in size, so the carriers' own conduction of heat would leave a poor thermoelectric.", "The remaining notes are on the crystal's structure and ground state.", "Its volume ends 5% smaller than in the measured structure from which it began, which is beyond the usual error."]}, "run_times": {"this_property": ["r²SCAN+SOC single point with band energies, 3 runs (2 atoms, 2,178 k-points): from 16 s (bands at 263 k-points) to 22 s (bands at 286 k-points) on 4 vCPUs, summing to 59 s.", "BoltzTraP2, band interpolation and Boltzmann transport (2 atoms, 10 bands, 689 irreducible k-points): 27 s on 4 vCPUs (AMD EPYC).", "BoltzTraP2, band interpolation and search for valleys (2 atoms, 10 bands, 689 irreducible k-points): 14 s on 4 vCPUs (AMD EPYC).", "Together these used 6.7 vCPU-minutes."]}}